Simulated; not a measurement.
{"formula": "Ba2In2O5", "space_group": "Ima2", "property": "lattice thermal conductivity", "of": {"temperature_K": 600}, "method": {"name": "the phonons' Boltzmann equation with three-phonon, four-phonon and isotope scattering, and wave-like tunnelling between branches, on forces from r²SCAN", "program": "The DFT code, phono3py 4.13 and FourPhonon 1.3, with our own scripts for the force constants", "known_error": "In our test of r²SCAN near 300 K on 7 crystals with such strongly damped phonons, it was typically a factor of 1.4 from the measured value, and mostly too low."}, "notes": ["The crystal is taken as perfectly ordered, and any mixing of its elements on one kind of site, as in a solid solution, would usually lower the conductivity, and greatly if their masses differ widely.", "The conductivity is a mean over directions, for the perfect lattice as it is at 0 K, whether or not that survives to this temperature.", "The force constants were fitted to the forces in 78 randomly displaced supercells, with Born charges found by perturbation theory with r²SCAN.", "The strongest bonds set the cubic forces' share, which says little of a loosely held atom.", "The carriers' medians are weighted by the heat that each mode carries, and that of the free path needn't be the product of the other two. These medians follow whichever modes still carry the heat, so more scattering can raise them.", "Branches are counted from the lowest at each wavevector.", "The phonons' mesh has 378 wavevectors, and a listed mode's share of the heat is that of all its equivalent wavevectors together. The modes nearest Γ also stand for the longer waves that the mesh misses, so their shares, and those of the lowest frequencies, depend on the mesh.", "Tunnelling between branches is in the conductivity, and is left out of the shares of the heat and of the medians. Tunnelling isn't calculated again for any figure in grains, with one isotope or without four-phonon scattering.", "The grains' walls are taken to scatter every phonon.", "Wavevectors q are in the reciprocal axes of the conventional cell.", "The remaining notes are on the crystal's structure and ground state.", "The gap of an oxide of Zn, Cd, In or tetravalent Sn in r²SCAN is often half the real one."], "caution": "Some of these results are doubtful; see the notes after them.", "structure": {"cell": {"a": 16.709, "b": 6.135, "c": 5.983}, "sites": [["Ba", "8c", 0.1089, 0.0153, 0], ["In", "4a", 0, 0, 0.4952], ["In", "4b", 0.25, 0.5633, 0.0263], ["O", "4b", 0.25, 0.6332, 0.3687], ["O", "8c", 0.0081, 0.7459, 0.2488], ["O", "8c", 0.1371, 0.0537, 0.4742]], "relaxed_in": "r²SCAN", "starting_structure": "a calculated one from the Materials Project"}, "values": {"conductivity_W_per_m_K": 1.6, "conductivity_by_axis_W_per_m_K": {"a": 1.6, "b": 1.5, "c": 1.6}, "isotopically_pure_conductivity_W_per_m_K": 1.6, "conductivity_in_100_nm_grains_W_per_m_K": 1.3, "lattice_thermal_diffusivity_mm2_per_s": 0.67, "isochoric_heat_capacity_MJ_per_m3_K": 2.33, "heat_carriers": {"median_free_path_nm": 18, "median_speed_km_per_s": 2.4, "median_lifetime_ps": 7.0, "percent_of_heat_capacity_that_carries_half_the_heat": 0.42}, "frequency_below_which_heat_is_carried_cm-1": {"50%": 42, "90%": 197}, "percent_of_heat_by_frequency_cm-1": {"0 to 50": 63, "50 to 100": 20, "100 to 150": 5, "150 to 200": 3, "200 to 250": 2, "250 to 300": 1, "300 to 350": 1, "350 to 400": 1, "over 400": 4}, "percent_of_heat_by_branch": {"1": 21, "2": 32, "3": 24, "4": 1, "5": 1, "6": 1, "7 to 54": 20}, "modes_that_carry_the_most_heat": [{"branch": 2, "at": "q = (0, 0, 1/9)", "equivalent_wavevectors": 2, "frequency_cm-1": 16, "speed_km_per_s": 2.5, "lifetime_ps": 61, "percent_of_heat": 3.9}, {"branch": 1, "at": "q = (1/3, 0, 0)", "equivalent_wavevectors": 2, "frequency_cm-1": 17, "speed_km_per_s": 2.5, "lifetime_ps": 46, "percent_of_heat": 3.3}, {"branch": 2, "at": "q = (1/3, 1/7, 1/9)", "equivalent_wavevectors": 8, "frequency_cm-1": 31, "speed_km_per_s": 2.5, "lifetime_ps": 14, "percent_of_heat": 3.3}, {"branch": 3, "at": "q = (1/3, 0, 1/9)", "equivalent_wavevectors": 4, "frequency_cm-1": 45, "speed_km_per_s": 4.6, "lifetime_ps": 7.9, "percent_of_heat": 3.3}, {"branch": 3, "at": "q = (1/3, 1/7, 0)", "equivalent_wavevectors": 4, "frequency_cm-1": 51, "speed_km_per_s": 4.5, "lifetime_ps": 7.2, "percent_of_heat": 3.1}, {"branch": 3, "at": "q = (0, 0, 1/9)", "equivalent_wavevectors": 2, "frequency_cm-1": 31, "speed_km_per_s": 4.8, "lifetime_ps": 12, "percent_of_heat": 3.0}, {"branch": 3, "at": "q = (0, 1/7, 0)", "equivalent_wavevectors": 2, "frequency_cm-1": 37, "speed_km_per_s": 4.3, "lifetime_ps": 11, "percent_of_heat": 2.9}, {"branch": 2, "at": "q = (1/3, 0, 0)", "equivalent_wavevectors": 2, "frequency_cm-1": 18, "speed_km_per_s": 2.7, "lifetime_ps": 33, "percent_of_heat": 2.8}], "heat_capacity_weighted_anharmonic_linewidth_percent_of_frequency": 7.5, "cubic_forces_at_classical_thermal_displacements_percent_of_harmonic": 28, "four_phonon_percent_of_heat_carrying_phonons_scattering": 14, "tunnelling_percent_of_conductivity": 30}, "ground_state": {"method": "r²SCAN", "program": "dft", "energy_above_hull_meV_per_atom": 1, "magnetic_order": "none"}, "notes_on_the_results": {"notes": ["The conductivity would be 12% higher without four-phonon scattering, and unchanged in the relaxation-time approximation.", "Our own correction for the longest sound waves, which phono3py's mesh samples poorly, gives 13% of the conductivity.", "At 600 K its phonons are strongly damped. Heat then also shifts their frequencies, which is left out, and can change the value by a third or more.", "A separate calculation of its harmonic spectrum, by frozen waves, found no imaginary mode at its own wavevectors.", "The remaining notes are on the crystal's structure and ground state.", "Learned potentials relaxed some other structures of this formula and put them higher, and DFT didn't calculate them, so one may still be lower."]}, "run_times": {"this_property": ["Drawing of randomly displaced supercells: 2 s on 4 vCPUs (AMD EPYC).", "r²SCAN single point, 82 runs: from 7 s (54 atoms, 2×2×2 k-mesh) to 34 s (90 atoms, 12 k-points) on 16 vCPUs (AMD EPYC), summing to 20 min.", "r²SCAN DFPT permittivity and Born charges with their ground state (18 atoms, 72 k-points, 72-point k-mesh for the density and further k-points of its own for the field's response): 63 s on 16 vCPUs (AMD EPYC).", "phono3py and FourPhonon, phonon Boltzmann transport with three-phonon scattering and randomly sampled four-phonon processes, after a fit of force constants to given forces (18 atoms, 378 three-phonon q-points): 3.6 min on 16 vCPUs (Intel Xeon).", "Together these used 6.5 vCPU-hours."]}}